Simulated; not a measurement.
{"formula": "Pr3Ga3Ge2O10S3", "space_group": "P-62c", "property": "an insulator's band gap by Slater's half-occupation idea, a semilocal stand-in for GW", "method": {"name": "the DFT-1/2 method, starting from the crystal as relaxed in r²SCAN", "program": "VASP 6.6.1; Quantum ESPRESSO 7.5 for the free atoms' tabulated potentials", "run_in": "PBEsol-1/2", "in_general": "Ferreira, Marques and Teles's method (2008) adds to PBEsol the change in an atom's potential on losing half an electron, cut off to give the widest gap. It is self-consistent, without spin–orbit coupling. Against Tran and Blaha's measured gaps (2017), ours average 0.3 eV too wide for 32 semiconductors (at worst 1.0), and too narrow for five wide-gap oxides (0.5), seven wide-gap halides (1.0), and copper(I) oxide and halides (0.9). Quantum ESPRESSO's atomic code gives that change in the potential, and VASP the levels. Our own scripts trim the change, add it to the PAW data, choose the shells and radii, and find the band edges.", "caveats": ["Its base functional and its rule for d shells were kept here partly because the alternatives overshot measured gaps further, and this crystal may have been among those compared.", "The starting structure is from Yan et al., Dalton Transactions, 2025, doi:10.1039/d5dt01100k, with one misprinted coordinate corrected.", "Our PAW files hold the 4f electrons of Pr in the core, as those of a trivalent ion, so its 4f moments and levels are left out unless a method treats that shell by name."]}, "values": {"band_gap_in_PBEsol-1/2_in_eV": 4.51, "excess_of_the_least_direct_gap_over_the_band_gap_in_PBEsol-1/2_in_eV": null}, "structure": {"cell": {"a": 10.102, "c": 7.416}, "sites": [["Pr", "6h", 0.0299, 0.3851, 0.25], ["Ga", "6g", 0.8103, 0, 0], ["Ge", "4f", "1/3", "2/3", 0.008], ["O", "2c", "1/3", "2/3", 0.25], ["O", "6g", 0.177, 0, 0], ["O", "12i", 0.1599, 0.5043, 0.536], ["S", "6h", 0.0183, 0.6925, 0.25]], "relaxed_in": "r²SCAN", "starting_structure": "a measured one, from a paper's table"}, "notes_on_the_results": {"notes": ["Band gap in PBEsol-1/2, by VASP, on the structure that r²SCAN gave: 4.51 eV. Whether it is direct is left open, since the calculated cell is nearly 2 copies of a smaller one, whose bands it folds together.", "In plain PBEsol, the valence top's projection on the atoms' orbitals is 47% O p and 47% S p. Half an electron was taken from each of O 2p and S 3p.", "The radii were scanned on a coarser k-mesh, where plain PBEsol gives a gap of 3.08 eV. Each shell was scanned with the other kept shells corrected. With O 2p's potential cut off at 1.17, 1.36 and 1.60 Å, the gap is 4.38, 4.51 and 4.38 eV, against 2.96 without it, so 1.37 Å was taken, at the peak of a curve through those. With S 3p's potential cut off at 1.58, 1.85 and 2.16 Å, the gap is 4.32, 4.51 and 4.32 eV, against 3.51 without it, so 1.85 Å was taken.", "With the correction, the projection is 60% S p and 34% O p at the valence top, and 46% Ga s, 15% S s and 14% S p at the conduction bottom.", "Band gap in r²SCAN itself, by our DFT code in the ground state: 3.73 eV."]}, "run_times": {"this_calculation": ["VASP, PBEsol-1/2 ground state and band-edge search, with the coarser runs that choose the correction (42 atoms, 3×3×3 k-mesh): 43 min on 16 vCPUs (Intel Xeon)."]}}